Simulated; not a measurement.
{"formula": "Mg2HgZnS4", "space_group": "I-42m", "property": "Bader charges", "method": {"name": "r²SCAN, with Bader's analysis of the density", "program": "our DFT code", "known_error": "In our tests on over 100 crystals, our DFT code's and VASP's mean charges of an element differed by 0.01 e in the median, and by about 0.3 e at most, in perchlorates, where our DFT code's match a calculation with all the electrons."}, "notes": ["A Bader charge is not an oxidation state: in a salt it's usually smaller, and in an alloy it also counts how the atoms share the space.", "Our own script averages the atoms' charges, and gives any maximum of the density on a bond between two like atoms of a non-metal or metalloid to those atoms.", "The values leave out spin–orbit coupling.", "The remaining notes are on the crystal's structure and ground state.", "The gap in r²SCAN is typically 20 to 30% too narrow, by our tests."], "values": {"mean_charges_e": {"Mg": 1.68, "Hg": 0.58, "Zn": 0.97, "S": -1.23}, "mean_basin_volumes_Å3": {"Mg": 6.3, "Hg": 25.1, "Zn": 13.4, "S": 32.4}}, "structure": {"cell": {"a": 5.691, "c": 11.155}, "sites": [["Mg", "4d", 0, 0.5, 0.25], ["Hg", "2a", 0, 0, 0], ["Zn", "2b", 0, 0, 0.5], ["S", "8i", 0.2326, 0.2326, 0.374]], "relaxed_in": "r²SCAN", "starting_structure": "a calculated one from the Alexandria database"}, "ground_state": {"method": "r²SCAN", "program": "our DFT code", "energy_above_hull_meV_per_atom": 29, "magnetic_order": "none"}, "run_times": {"this_property": ["Our DFT code, r²SCAN single point with Bader charges (8 atoms, 200 k-points): 8 s on 4 vCPUs (AMD EPYC)."]}}